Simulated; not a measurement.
{"formula": "Y3InO6", "space_group": "R-3", "property": "lattice thermal conductivity", "of": {"temperature_K": 300}, "method": {"name": "the phonons' Boltzmann equation with three-phonon, four-phonon and isotope scattering, and wave-like tunnelling between branches, on forces from r²SCAN", "program": "The DFT code, phono3py 4.13 and FourPhonon 1.3, with our own scripts for the force constants", "known_error": "In our test of r²SCAN near 300 K on 44 crystals that are bonded in three dimensions, it lay typically 13% above single crystals' measured values and 50% above polycrystals', and one in ten was off by a factor of 2."}, "notes": ["The crystal is taken as perfectly ordered, and any mixing of its elements on one kind of site, as in a solid solution, would usually lower the conductivity, and greatly if their masses differ widely.", "The conductivity is a mean over directions, for the perfect lattice as it is at 0 K, whether or not that survives to this temperature.", "The force constants were fitted to the forces in 70 randomly displaced supercells, with Born charges found by perturbation theory with r²SCAN.", "The strongest bonds set the cubic forces' share, which says little of a loosely held atom.", "The carriers' medians are weighted by the heat that each mode carries, and that of the free path needn't be the product of the other two. These medians follow whichever modes still carry the heat, so more scattering can raise them.", "Branches are counted from the lowest at each wavevector.", "The phonons' mesh has 375 wavevectors, and a listed mode's share of the heat is that of all its equivalent wavevectors together. The modes nearest Γ also stand for the longer waves that the mesh misses, so their shares, and those of the lowest frequencies, depend on the mesh.", "Tunnelling between branches is in the conductivity, and is left out of the shares of the heat and of the medians.", "The grains' walls are taken to scatter every phonon. The values by axis within one grain have the bulk crystal's tunnelling.", "An element's sites are numbered in the order in which the structure lists them.", "Wavevectors q are in the reciprocal axes of the conventional cell.", "The remaining notes are on the crystal's structure and ground state.", "The gap in r²SCAN is typically 20 to 30% too narrow, by our tests."], "caution": "The crystal's structure or ground state is in some doubt; see the notes after the results.", "structure": {"cell": {"a": 9.52, "c": 11.063}, "sites": [["Y", "18f", 0.0407, 0.2665, 0.2065], ["In", "3a", 0, 0, 0], ["In", "3b", 0, 0, 0.5], ["O", "18f", 0.0267, 0.2136, 0.4028], ["O", "18f", 0.028, 0.1872, 0.8752]], "relaxed_in": "r²SCAN", "starting_structure": "a calculated one from the Alexandria database"}, "values": {"conductivity_W_per_m_K": 12, "conductivity_by_axis_W_per_m_K": {"a": 13, "b": 13, "c": 12}, "isotopically_pure_conductivity_W_per_m_K": 12, "conductivity_in_100_nm_grains_W_per_m_K": 6.4, "conductivity_by_axis_within_one_100_nm_grain_W_per_m_K": {"a": 6.6, "b": 6.6, "c": 6.0}, "frequency_below_which_heat_is_carried_in_100_nm_grains_cm-1": {"50%": 86, "90%": 205}, "percent_of_heat_by_the_lowest_three_branches_in_100_nm_grains": 60, "lattice_thermal_diffusivity_mm2_per_s": 5.3, "isochoric_heat_capacity_MJ_per_m3_K": 2.31, "heat_carriers": {"median_free_path_nm": 99, "median_speed_km_per_s": 3.2, "median_lifetime_ps": 27, "percent_of_heat_capacity_that_carries_half_the_heat": 0.62}, "frequency_below_which_heat_is_carried_cm-1": {"50%": 61, "90%": 155}, "percent_of_heat_by_frequency_cm-1": {"0 to 25": 6, "25 to 50": 28, "50 to 75": 31, "75 to 100": 14, "100 to 125": 6, "125 to 150": 4, "150 to 175": 2, "175 to 200": 3, "200 to 225": 2, "over 225": 3}, "percent_of_heat_by_branch": {"1": 26, "2": 30, "3": 23, "4": 3, "5": 3, "6": 1, "7 to 60": 14}, "modes_that_carry_the_most_heat": [{"branch": 3, "at": "q = (1/5, 0, 0)", "equivalent_wavevectors": 6, "frequency_cm-1": 54, "speed_km_per_s": 6.5, "lifetime_ps": 44, "percent_of_heat": 7.1}, {"branch": 2, "at": "q = (1/5, 0, 0)", "equivalent_wavevectors": 6, "frequency_cm-1": 30, "speed_km_per_s": 3.7, "lifetime_ps": 100, "percent_of_heat": 5.3}, {"branch": 3, "at": "q = (0, 1/5, 1/5)", "equivalent_wavevectors": 6, "frequency_cm-1": 66, "speed_km_per_s": 6.4, "lifetime_ps": 34, "percent_of_heat": 4.3}, {"branch": 1, "at": "q = (1/5, 0, 0)", "equivalent_wavevectors": 6, "frequency_cm-1": 26, "speed_km_per_s": 3.2, "lifetime_ps": 100, "percent_of_heat": 4.1}, {"branch": 3, "at": "q = (1/5, 0, 1/5)", "equivalent_wavevectors": 6, "frequency_cm-1": 65, "speed_km_per_s": 6.3, "lifetime_ps": 26, "percent_of_heat": 3.1}, {"branch": 2, "at": "q = (1/5, 0, 1/5)", "equivalent_wavevectors": 6, "frequency_cm-1": 36, "speed_km_per_s": 3.5, "lifetime_ps": 77, "percent_of_heat": 3.0}, {"branch": 2, "at": "q = (0, 0, 1/5)", "equivalent_wavevectors": 2, "frequency_cm-1": 20, "speed_km_per_s": 3.2, "lifetime_ps": 280, "percent_of_heat": 2.8}, {"branch": 1, "at": "q = (0, 0, 1/5)", "equivalent_wavevectors": 2, "frequency_cm-1": 20, "speed_km_per_s": 3.2, "lifetime_ps": 280, "percent_of_heat": 2.8}], "heat_capacity_weighted_anharmonic_linewidth_percent_of_frequency": 1.5, "cubic_forces_at_classical_thermal_displacements_percent_of_harmonic": 15, "four_phonon_percent_of_heat_carrying_phonons_scattering": 2, "tunnelling_percent_of_conductivity": 4}, "ground_state": {"method": "r²SCAN", "program": "dft", "energy_above_hull_meV_per_atom": 9, "magnetic_order": "none"}, "notes_on_the_results": {"notes": ["The conductivity would be 2% higher without four-phonon scattering, and unchanged in the relaxation-time approximation.", "Our own correction for the longest sound waves, which phono3py's mesh samples poorly, gives 16% of the conductivity.", "Tunnelling isn't calculated again for the mean values without four-phonon scattering, with one isotope of each element and in grains, but is held at 0.54 W/(m K).", "By the fitted force constants, the lowest optical mode at Γ is 98 cm⁻¹, with 57% of its kinetic energy on Y, 26% on In (23% on In1) and 16% on O; and the lowest mode of the waves that double the cell, at q = (1/2, 0, 1/2), is 71 cm⁻¹, with 55% of its kinetic energy on Y, 30% on In (30% on In2) and 16% on O (12% on O1).", "A separate calculation of its harmonic spectrum, by frozen waves, found no imaginary mode at its own wavevectors.", "The remaining notes are on the crystal's structure and ground state.", "Learned potentials relaxed some other structures of this formula and put them higher, and DFT didn't calculate them, so one may still be lower."]}, "run_times": {"this_property": ["Drawing of randomly displaced supercells: 3 s on 4 vCPUs (AMD EPYC).", "r²SCAN single point, 68 runs: from 9 s (60 atoms, 2×2×2 k-mesh) to 30 s (100 atoms, 2×2×2 k-mesh) on 16 vCPUs (AMD EPYC), summing to 17 min.", "r²SCAN single point, 6 runs (60 atoms, 4 k-points): 16 to 20 s each on 4 vCPUs (AMD EPYC), summing to 1.8 min.", "r²SCAN DFPT permittivity and Born charges with their ground state (20 atoms, 32 k-points, further k-points of its own for the field's response): 38 s on 4 vCPUs (Intel Xeon 6975P-C).", "phono3py and FourPhonon, phonon Boltzmann transport with three-phonon scattering and randomly sampled four-phonon processes, after a fit of force constants to given forces (20 atoms, 375 three-phonon q-points): 4.0 min on 16 vCPUs (Intel Xeon).", "Together these used 5.7 vCPU-hours."]}}